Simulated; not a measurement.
{"formula": "Pd7AgTe2", "space_group": "I4/mmm", "property": "relaxed structure and formation energy", "method": {"name": "r²SCAN", "program": "dft", "known_error": "On compounds other than oxides and halides in our tests, it missed measured formation enthalpies by 0.06 eV per atom and volumes by 1.6% on average. Its competing phases and elements may have used any of our builds. Put on one zero, their energies agreed within 0.13 meV per atom in nine of ten, but about one magnetic run in fifty ended in another state."}, "notes": ["A learned potential took the relaxation's first steps, and DFT finished it. No distortion of lower symmetry was looked for, except any that an order of spins or orbitals brings, so the crystal may be unstable against one.", "The values with spin–orbit coupling rest on a further run, with no atom moved. All the others leave it out.", "The hull is built from a list of measured and predicted phases of these elements, in the same method. Most of those were relaxed by a learned potential and then loosely by DFT, which in a few left the potential's cell as it was.", "In our tests the cohesive energies of 22 transition metals missed by 0.4 eV per atom on average, and a compound carries its elements' errors in proportion.", "The states at the Fermi level are averaged over about 0.1 eV.", "A label such as Pd1 counts that element's sites, in the structure's order.", "The formation energy is relative to fcc Pd (ferromagnetic in r²SCAN, unlike the real metal; the moments lower that metal by about 10 meV per Pd atom), fcc Ag and trigonal Te.", "Our list of phases has no other structure of this formula, so none was compared."], "structure": {"cell": {"a": 4.013, "c": 22.363}, "sites": [["Pd", "2a", 0, 0, 0], ["Pd", "4d", 0, 0.5, 0.25], ["Pd", "8g", 0, 0.5, 0.0888], ["Ag", "2b", 0, 0, 0.5], ["Te", "4e", 0, 0, 0.1662]], "relaxed_in": "r²SCAN", "before_relaxation": {"source": "a calculated one from the Alexandria database", "space_group": "I4/mmm", "cell": {"a": 4.046, "c": 22.579}, "sites": [["Pd", "2a", 0, 0, 0], ["Pd", "4d", 0, 0.5, 0.25], ["Pd", "8g", 0, 0.5, 0.0893], ["Ag", "2b", 0, 0, 0.5], ["Te", "4e", 0, 0, 0.1665]]}}, "values": {"formation_energy_eV_per_atom": -0.193, "energy_above_hull_meV_per_atom": 43, "cohesive_energy_eV_per_atom": 3.8, "band_gap_eV": 0.0, "states_at_fermi_level_per_eV_per_atom": 0.53, "unenhanced_sommerfeld_coefficient_mJ_per_K2_per_mol_of_atoms": 1.26, "density_g_per_cm3": 10.22, "volume_Å3_per_atom": 18.01, "magnetic_order": "none", "formation_energy_with_spin_orbit_eV_per_atom": -0.184, "band_gap_with_spin_orbit_eV": 0.0, "states_at_fermi_level_with_spin_orbit_per_eV_per_atom": 0.53, "dimensions_of_bonding": 3, "is_polar": false, "nearest_neighbours_Å": {"Pd–Te": 2.65, "Pd–Ag": 2.82, "Pd–Pd": 2.82}, "neighbours": {"Pd1": "8 Pd at 2.82 Å and 4 Ag at 2.84 Å [cuboctahedron]", "Pd2": "4 Te at 2.75 Å and 4 Pd at 2.84 Å [PdTe₄ tetrahedron, angles 94 to 118°]", "Pd3": "2 Te at 2.65 Å, 6 Pd (2 at 2.82 and 4 at 2.84 Å) and 2 Ag at 2.82 Å", "Ag": "12 Pd (8 at 2.82 and 4 at 2.84 Å) [cuboctahedron]", "Te": "8 Pd (4 at 2.65 and 4 at 2.75 Å) [distorted TePd₈ cube]"}, "lowest_mixture_of_other_formulas": [{"formula": "Pd5Te", "space_group": "C2/m", "share_of_atoms": 0.514, "formation_energy_eV_per_atom": -0.208, "structure_is_by_analogy": true}, {"formula": "Pd3Te2", "space_group": "R32", "share_of_atoms": 0.286, "formation_energy_eV_per_atom": -0.398, "structure_is_from": "OQMD"}, {"formula": "PdAg", "space_group": "R-3m", "share_of_atoms": 0.2, "formation_energy_eV_per_atom": -0.076, "structure_is_from": "the Materials Project"}], "energy_above_that_mixture_meV_per_atom": 43}, "notes_on_the_results": {"notes": ["Through its 4 Te, Pd2 shares edges with 6 Pd, and corners with 16 Pd (Pd–Te–Pd 94 to 178°). Through its 2 Te, Pd3 shares an edge with 1 Pd, and corners with 12 Pd (Pd–Te–Pd 65 to 178°). That count leaves out Ag.", "No lower state came from starting with parallel spins."]}, "run_times": {"relaxation_and_ground_state": ["The learned potential PET-MAD, first guess at the structure, which DFT may not use (10 atoms): 12 s on 4 vCPUs (Intel Xeon).", "r²SCAN single point, 5 runs (10 atoms): from 12 s (243 k-points, light settings) to 25 s (576 k-points) on 4 vCPUs (AMD EPYC), summing to 92 s.", "r²SCAN relaxation (10 atoms, 243 k-points, 7 steps): 9 s on 16 vCPUs (AMD EPYC).", "r²SCAN single point with band energies (10 atoms, 256 k-points, bands at 119 k-points): 13 s on 16 vCPUs (AMD EPYC).", "r²SCAN single point with density of states (10 atoms, 147 k-points, 1,176-point k-mesh for the density of states): 27 s on 4 vCPUs (AMD EPYC).", "r²SCAN+SOC single point with density of states (10 atoms, 147 k-points, 1,176-point k-mesh for the density of states): 28 s on 16 vCPUs (AMD EPYC).", "Together these used 22 vCPU-minutes."]}}